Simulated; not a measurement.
{"formula": "SrMnZrN3", "space_group": "P2_1/m", "property": "magnetic ground state among collinear orders", "method": {"name": "r²SCAN", "program": "dft", "known_error": "On insulators without a U in our tests, it told rightly whether a magnet has a net moment or is an antiferromagnet in 124 of 135, missed measured ordered moments by 0.4 μB on average, and gave an order to 9 of 22 that really have none. Its competing phases and elements may have used any of our builds. Put on one zero, their energies agreed within 0.13 meV per atom in nine of ten, but about one magnetic run in fifty ended in another state."}, "notes": ["The moments are spins alone, and a site's is that within a sphere whose radius is about 0.4 of its atom's shortest bond."], "caution": "Some of these results are doubtful; see the notes after them.", "values": {"magnetic_order": "antiferromagnetic", "kind_of_order_is_decided_in_this_method": true, "net_moment_μB_per_formula_unit": 0.0, "site_moments_μB": {"Mn": [2.52, -2.52]}, "list_of_orders": [{"order": "the ground state's order (spins opposed in all of the Mn–Mn pairs at 2.49 Å, none at 3.46 Å, all at 6.64 Å and all at 6.80 Å)", "energy_meV_per_magnetic_atom": -335}, {"order": "spins opposed in all of the Mn–Mn pairs at 2.49 Å, none at 3.46 Å, none at 6.64 Å and none at 6.80 Å", "energy_meV_per_magnetic_atom": -327}, {"order": "spins opposed in all of the Mn–Mn pairs at 2.49 Å, none at 3.46 Å, all at 6.64 Å and none at 6.80 Å", "energy_meV_per_magnetic_atom": -320}, {"order": "spins opposed in half of the Mn–Mn pairs at 2.49 Å, all at 3.46 Å, half at 6.64 Å and half at 6.80 Å", "energy_meV_per_magnetic_atom": -125}, {"order": "parallel spins", "energy_meV_per_magnetic_atom": 0}]}, "structure": {"cell": {"a": 7.063, "b": 3.457, "c": 7.799, "beta": 103.68}, "sites": [["Sr", "2e", 0.1831, 0.25, 0.1943], ["Mn", "2e", 0.0874, 0.25, 0.6041], ["Zr", "2e", 0.6532, 0.25, 0.1405], ["N", "2e", 0.1306, 0.25, 0.8536], ["N", "2e", 0.5574, 0.25, 0.8638], ["N", "2e", 0.8343, 0.25, 0.4409]], "relaxed_in": "r²SCAN", "starting_structure": "a calculated one from the Alexandria database"}, "ground_state": {"method": "r²SCAN", "program": "dft", "energy_above_hull_meV_per_atom": 86}, "notes_on_the_results": {"notes": ["By their coarse meshes of k-points, the list's energies can be several meV off.", "Spins are opposed in all of the Mn–Mn pairs at 2.49 Å and in none at 3.46 Å. The spins form alternating (101) layers, 1.8 to 2.8 Å apart.", "This is the lowest state found from 25 collinear starts. The list's distances and energies, per Mn, are from rougher runs with fewer k-points, on one structure close to the final one. With the two compared states relaxed and with the full k-points, this state lies 251 meV per Mn below parallel spins. The list leaves out further states, from −6.2 up.", "Calculated moments can open a gap as narrow as this crystal's in one that is really a metal, as r²SCAN's do in TaSe₂, though a real gap may also be wider."]}}